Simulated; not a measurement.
{"formula": "GdCI", "space_group": "C2/m", "property": "plasma frequency and Fermi velocity", "method": {"name": "r²SCAN+rVV10", "program": "The DFT code and BoltzTraP2 26.3.1", "known_error": "In our tests on 28 metals, its plasma frequencies missed the measured ones by 13% in the median and were mostly too high, most of all in the magnets Fe and FeSn, at 1.7 and 2.6 times the measured."}, "notes": ["BoltzTraP2 interpolated the bands from 1700 irreducible k-points. The sums over the Fermi surface are at 300 K, without spin–orbit coupling. The plasma frequency is Drude's, unscreened. All electrons are taken to have one mean free path λ, which isn't calculated. Correlations that make electrons heavier are left out.", "These are the figures of the magnetic order that is given, and can change much with that order.", "The remaining notes are on the crystal's structure and ground state.", "A non-collinear magnetic order, of which none was calculated, may be lower.", "Without a U, r²SCAN+rVV10 can turn an insulating oxide or halide with moments into a metal."], "caution": "The crystal's structure or ground state is in some doubt; see the notes after the results.", "structure": {"cell": {"a": 7.299, "b": 3.943, "c": 10.513, "beta": 93.78}, "sites": [["Gd", "4i", 0.1437, 0, 0.1332], ["C", "4i", 0.4234, 0, 0.03], ["I", "4i", 0.1742, 0, 0.6662]], "relaxed_in": "r²SCAN+rVV10", "starting_structure": "a calculated one, made by putting other elements into a structure from the Materials Project or the Crystallography Open Database and relaxing it with the learned potential PET-OMat"}, "values": {"plasma_frequency_eV": 1.92, "rms_fermi_velocity_1e5_m_per_s": 4.3, "resistivity_times_mean_free_path_1e-16_ohm_m2": 62.5, "lowest_plasma_frequency_eV": 0.24, "highest_plasma_frequency_eV": 2.7, "resistivity_times_mean_free_path_along_best_axis_1e-16_ohm_m2": 34.1, "resistivity_times_mean_free_path_along_worst_axis_1e-16_ohm_m2": null}, "ground_state": {"method": "r²SCAN+rVV10", "program": "dft", "energy_above_hull_meV_per_atom": 0, "magnetic_order": "antiferromagnetic"}, "notes_on_the_results": {"notes": ["The plasma frequency is 2.70 eV along a, 1.94 along b and 0.24 normal to the ab plane, with a root mean square of 1.92. On their own k-mesh, these sums have 0.19 states per eV and atom at the Fermi level.", "The resistivity times λ is 34.1 × 10⁻¹⁶ Ω m² along a, 54.5 along b and 2700 normal to the ab plane, with a harmonic mean of 62.5. A product of over 999 isn't given as a value, since it is only rough, and the k-mesh's noise can make it far too low.", "The remaining notes are on the crystal's structure and ground state.", "r²SCAN+rVV10 can choose the wrong magnetic order in a metal."]}, "run_times": {"this_property": ["r²SCAN+rVV10 single point with band energies, 9 runs (12 atoms, 320 k-points, spin-polarised): from 17 s (bands at 86 k-points) to 54 s (bands at 320 k-points) on 16 vCPUs (AMD EPYC), summing to 5.9 min.", "BoltzTraP2, band interpolation and Boltzmann transport, 4 runs (12 atoms, 8 bands): from 3 s (86 irreducible k-points) to 14 s (1,700 irreducible k-points) on 4 vCPUs (AMD EPYC), summing to 26 s.", "Together these used 96 vCPU-minutes."]}}